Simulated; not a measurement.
{"formula": "Ag2In2TeSe3", "space_group": "C2", "property": "effective masses", "method": {"name": "r²SCAN+rVV10 without spin–orbit coupling or phonons, as the bare bands' conductivity masses, averaged over each edge's carriers at 300 K", "program": "The DFT code and BoltzTraP2 26.3.1"}, "notes": ["A carrier's mass is the harmonic mean over directions.", "The distance to the next band is the least at one k-point, among the states within 0.1 eV of the edge.", "Spin–orbit coupling on its heavy atoms can change the masses markedly.", "The remaining notes are on the crystal's structure and ground state.", "The ground state's two gaps alone don't show whether spin–orbit coupling has inverted the bands.", "r²SCAN+rVV10 puts Cu's and Ag's filled d levels too high, so such a compound's gap is typically 0.6 to 1.1 eV too narrow, and can close."], "caution": "Some of these results are doubtful; see the notes after them.", "values": {"electron_mass_mₑ": 0.073, "electron_masses_by_direction_mₑ": {"normal to the bc plane": 0.066, "along b": 0.074, "along c": 0.082}, "electron_density_of_states_mass_mₑ": 0.066, "effective_density_of_conduction_states_at_300_K_per_cm3": 4.3e+17, "conduction_bottom_at": "Γ", "distance_to_the_next_conduction_band_eV": 2.08, "hole_mass_mₑ": 0.5, "hole_masses_by_direction_mₑ": {"at 3° from the normal to the bc plane": 0.32, "along b": 0.65, "at 3° from c": 0.72}, "hole_density_of_states_mass_mₑ": 0.62, "effective_density_of_valence_states_at_300_K_per_cm3": 1.2e+19, "valence_top_at": "Γ", "distance_to_the_next_valence_band_eV": 0.08}, "structure": {"cell": {"a": 13.485, "b": 6.165, "c": 6.248, "beta": 116.81}, "sites": [["Ag", "4c", 0.1331, 0, 0.8679], ["In", "4c", 0.1272, 0.5196, 0.3848], ["Te", "2a", 0, 0.2526, 0], ["Se", "2b", 0, 0.7603, 0.5], ["Se", "4c", 0.2507, 0.2659, 0.7412]], "relaxed_in": "r²SCAN+rVV10", "starting_structure": "a calculated one from the Open Quantum Materials Database"}, "ground_state": {"method": "r²SCAN+rVV10", "program": "dft", "energy_above_hull_meV_per_atom": 8, "magnetic_order": "none"}, "notes_on_the_results": {"notes": ["The gap of these bands, 0.41 eV, is well under HSE06's with spin–orbit coupling, 0.82, so a light band's mass is probably too light.", "A check of the slopes at some points suggests that the interpolation makes the holes about 10% too light."], "on_the_method": {"known_error": "These bands' gap is far from HSE06's, which our tests don't cover, and a light band's mass can then be off by a factor of two or more."}}, "run_times": {"this_property": ["r²SCAN+rVV10 single point with band energies, 5 runs (8 atoms, 96 k-points): from 8 s (bands at 72 k-points) to 24 s (bands at 257 k-points) on 16 vCPUs (AMD EPYC), summing to 87 s.", "BoltzTraP2, band interpolation and Boltzmann transport (8 atoms, 4 bands, 576 irreducible k-points): 7 s on 4 vCPUs (AMD EPYC).", "Together these used 24 vCPU-minutes."]}}